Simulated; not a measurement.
{"formula": "Ba3Sr4Ag2", "space_group": "C2/m", "property": "magnetic ground state among collinear orders", "method": {"name": "r²SCAN", "program": "dft", "known_error": "On metals with no moment on V to Ni or in an f shell in our tests, it told rightly whether a magnet has a net moment or is an antiferromagnet in 4 of 7, gave moments to 7 of 18 that have no magnetic order, and made weak magnets' moments several times too large. Its competing phases and elements may have used any of our builds. Put on one zero, their energies agreed within 0.13 meV per atom in nine of ten, but about one magnetic run in fifty ended in another state."}, "notes": ["The moments are spins alone, and a site's is that within a sphere whose radius is about 0.4 of its atom's shortest bond.", "A label such as Ba1 counts that element's sites, in the structure's order.", "r²SCAN can give a metal moments that are too large, or that the real one lacks, and can choose the wrong order."], "caution": "Some of these results are doubtful; see the notes after them.", "values": {"magnetic_order": "antiferromagnetic", "kind_of_order_is_decided_in_this_method": true, "net_moment_μB_per_formula_unit": 0.0, "site_moments_μB": {"Ba1": [0.17, -0.17]}}, "structure": {"cell": {"a": 19.535, "b": 4.606, "c": 10.799, "beta": 111.07}, "sites": [["Ba", "2a", 0, 0, 0], ["Ba", "4i", 0.3812, 0, 0.218], ["Sr", "4i", 0.0955, 0, 0.4354], ["Sr", "4i", 0.301, 0, 0.7746], ["Ag", "4i", 0.2745, 0, 0.448]], "relaxed_in": "r²SCAN", "starting_structure": "a calculated one from the Alexandria database"}, "ground_state": {"method": "r²SCAN", "program": "dft", "energy_above_hull_meV_per_atom": 29}, "notes_on_the_results": {"notes": ["By their coarse meshes of k-points, the list's energies can be several meV off.", "Spins are parallel out to 9.21 Å, and opposed in all of the Ba1–Ba1 pairs at 10.04 Å and in none at 10.80 Å. The spins form alternating (100) layers, 9.1 Å apart.", "This is the lowest state found from seven collinear starts. The list's distances and energies, per magnetic atom, are from rougher runs with fewer k-points, on the structure relaxed from parallel spins. With the two compared states relaxed and with the full k-points, this state lies 56 meV per magnetic atom below parallel spins. The list leaves out further states, from +19.7 up. The atoms that count as magnetic here are 1/3 of the Ba.", "This order ends lower than in the list, after a relaxation that strains the crystal by up to 2.4% and shifts atoms by up to 0.13 Å."]}}